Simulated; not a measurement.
{"formula": "HfV2Ni4As4", "space_group": "Pm", "property": "plasma frequency and Fermi velocity", "method": {"name": "r²SCAN", "program": "The DFT code and BoltzTraP2 26.3.1", "known_error": "In our tests on 28 metals, its plasma frequencies missed the measured ones by 13% in the median and were mostly too high, most of all in the magnets Fe and FeSn, at 1.7 and 2.6 times the measured."}, "notes": ["BoltzTraP2 interpolated the bands from 516 irreducible k-points. The sums over the Fermi surface are at 300 K, without spin–orbit coupling. The plasma frequency is Drude's, unscreened. All electrons are taken to have one mean free path λ, which isn't calculated. Correlations that make electrons heavier are left out.", "These are the figures of the magnetic order that is given, and can change much with that order.", "The remaining notes are on the crystal's structure and ground state.", "r²SCAN can give a metal moments that are too large, or that the real one lacks, and can choose the wrong order."], "structure": {"cell": {"a": 6.105, "b": 3.742, "c": 7.026, "beta": 90.55}, "sites": [["Hf", "1a", 0, 0, 0], ["V", "1b", 0.064, 0.5, 0.3694], ["V", "1b", 0.5455, 0.5, 0.497], ["Ni", "1a", 0.3707, 0, 0.2488], ["Ni", "1a", 0.8879, 0, 0.6259], ["Ni", "1b", 0.156, 0.5, 0.7414], ["Ni", "1b", 0.6834, 0.5, 0.1232], ["As", "1a", 0.2762, 0, 0.576], ["As", "1a", 0.759, 0, 0.3174], ["As", "1b", 0.3087, 0.5, 0.0594], ["As", "1b", 0.7546, 0.5, 0.7964]], "relaxed_in": "r²SCAN", "starting_structure": "a calculated one from the Open Quantum Materials Database"}, "values": {"plasma_frequency_eV": 1.13, "rms_fermi_velocity_1e5_m_per_s": 1.46, "resistivity_times_mean_free_path_1e-16_ohm_m2": 61.3, "lowest_plasma_frequency_eV": 0.56, "highest_plasma_frequency_eV": 1.43, "resistivity_times_mean_free_path_along_best_axis_1e-16_ohm_m2": 41.5, "resistivity_times_mean_free_path_along_worst_axis_1e-16_ohm_m2": 201}, "ground_state": {"method": "r²SCAN", "program": "dft", "energy_above_hull_meV_per_atom": 0, "magnetic_order": "antiferromagnetic"}, "notes_on_the_results": {"notes": ["The plasma frequency is 1.43 eV along b, 1.21 at 5° from a and 0.56 at 5° from the normal to the ab plane, with a root mean square of 1.13. On their own k-mesh, these sums have 0.33 states per eV and atom at the Fermi level.", "The resistivity times λ is 41.5 × 10⁻¹⁶ Ω m² along b, 50.4 at 3° from a and 201 at 3° from the normal to the ab plane, with a harmonic mean of 61.3."]}, "run_times": {"this_property": ["r²SCAN single point with band energies, 6 runs (22 atoms, 288 k-points, spin-polarised): from 2.2 min (bands at 72 k-points) to 6.0 min (bands at 320 k-points) on 16 vCPUs (AMD EPYC), summing to 24 min.", "BoltzTraP2, band interpolation and Boltzmann transport, 3 runs (22 atoms, 18 bands): from 3 s (72 irreducible k-points) to 6 s (516 irreducible k-points) on 4 vCPUs (AMD EPYC), summing to 14 s.", "Together these used 6.5 vCPU-hours."]}}